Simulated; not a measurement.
{"formula": "Si", "crystal": "Si", "space_group": "Fd-3m", "property": "how much a point defect lowers the lattice thermal conductivity", "of": {"defect": "H on Si's site", "site": "8a (0.125, 0.125, 0.125)", "charge": -1, "unpaired_electrons": 0, "masses_amu": {"H": 1.0, "Si": 28.1}, "1e20_per_cm3_as_percent_of_the_atoms": 0.2}, "method": {"programs": "VASP 6.6.1, with our own scripts for the relaxations and force constants", "steps": ["The defect's spin and starting structure were taken from a separate search of ours in VASP, among several structures. By that search's energies in r²SCAN, set against HSE06's band edges, this is its stable charge for Fermi levels from 0.91 to 1.14 eV above the valence-band top, in a gap of 1.14 eV.", "The aim was to relax it in r²SCAN in supercells of 64 and 216 sites, and in HSE06 and PBEsol in 64, in a uniform background charge, and to take its force constants from moving the nearby atoms by ±0.02 Å, for its scattering of phonons. The runs have a cutoff of 420 eV and one k-point, away from Γ, but for r²SCAN's relaxation in the small supercell, which has 4 symmetric ones."], "sites_in_the_supercells": {"small": 64, "large": 216}}, "no_result": "Relaxed in r²SCAN, in the small supercell with 4 symmetric k-points, its highest filled level reaches the lowest empty one of that spin. Its vibrations would then mix those levels, which force constants don't describe.", "structure": {"host": {"cell_in_Å": {"r²SCAN": {"a": 5.44}, "HSE06": {"a": 5.432}, "PBEsol": {"a": 5.436}}, "sites_in_r²SCAN": [["Si", "8a", 0.125, 0.125, 0.125]], "origin_choice": 2, "starting_structure": "a measured one from the Crystallography Open Database"}}, "notes": ["VASP prints its BRMIX warning once in a charged cell's first, rough run, since that starts from neutral atoms' density. That one is harmless."], "run_times": ["r²SCAN relaxation in VASP, 2 runs (64 atoms): 85 to 650 s each on 32 vCPUs (AMD EPYC)."]}